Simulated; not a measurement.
{"formula": "Ti2Ga", "space_group": "P6_3/mmc", "property": "relaxed structure and ground state", "method": {"name": "PBE", "program": "VASP 6.6.1", "in_general": "The crystal is relaxed with density functional theory in VASP, a plane-wave PAW code, using PBE, a GGA functional, with spin. DFT starts from a learned potential's guess (PET-MAD or PET-OMat) where that lies near the starting structure, and from the starting structure too where the guess goes far. A few collinear magnetic orders are tried wherever a moment survives, and the relaxation keeps the starting symmetry unless such an order lowers it. All this is at 0 K, for perfectly ordered crystals, without zero-point energy, spin–orbit coupling, a Hubbard U or long-range dispersion forces. VASP gives the energies, forces and stresses, and our own optimiser moves the atoms and the cell, with the stress corrected for the finite cutoff."}, "values": {"volume_Å3_per_atom": 16.2, "density_g_per_cm3": 5.65, "formation_energy_eV_per_atom": -0.402, "band_gap_eV": 0.0, "magnetic_order": "none"}, "structure": {"cell": {"a": 4.531, "c": 5.466}, "sites": [["Ti", "2a", 0, 0, 0], ["Ti", "2c", "1/3", "2/3", 0.25], ["Ga", "2d", "1/3", "2/3", 0.75]], "relaxed_in": "PBE", "starting_structure": "a measured one from the Crystallography Open Database", "before_relaxation": {"space_group": "P6_3/mmc", "cell": {"a": 4.51, "c": 5.5}, "sites": [["Ti", "2a", 0, 0, 0], ["Ti", "2c", "1/3", "2/3", 0.25], ["Ga", "2d", "1/3", "2/3", 0.75]]}}, "measured": ["Measured at an unlisted temperature: a = 4.510 Å and c = 5.500 Å (Poroshkovaya Metallurgiya, page 90, 1983; COD 1522382). The relaxed volume is 0.3% larger."], "notes_on_the_results": {"notes": ["Relaxed Ti₂Ga: space group P6_3/mmc, 6 atoms in the primitive cell, 16.20 Å³ per atom, 5.65 g/cm³", "Neighbours: Ti1 has 8 Ti (2 at 2.73 and 6 at 2.95 Å) and 6 Ga at 2.95 Å. Ti2 has 5 Ga (3 at 2.62 and 2 at 2.73 Å) and 6 Ti at 2.95 Å. Ga has 11 Ti (3 at 2.62, 2 at 2.73 and 6 at 2.95 Å). The shortest Ga–Ga distance is 3.78 Å.", "Formation energy: −0.402 eV per atom, from hcp Ti (space group P6_3/mmc) and α-Ga (space group Cmce).", "Magnetism: no moments. No lower state came from starting with parallel or opposed spins.", "Band gap (PBE): none, so it is a metal. The density of states at the Fermi level, averaged over about 0.1 eV, is 1.28 per eV per atom."]}, "run_times": {"this_calculation": ["VASP, PBE single point, 10 runs: from 23 s (6 atoms, 288 k-points, light settings) to 2.7 min (12 atoms, 144 k-points, spin-polarised, light settings) on 16 vCPUs, summing to 8.4 min.", "The learned potential PET-OMat, finite-difference Hessian to precondition DFT's relaxation (6 atoms): 8 s on 4 vCPUs (Intel Xeon).", "VASP, PBE relaxation (6 atoms, 294 k-points, 2 steps): 36 s on 16 vCPUs (Intel Xeon).", "VASP, PBE single point with band energies (6 atoms, 567 k-points, bands at 114 k-points): 63 s on 16 vCPUs (Intel Xeon).", "Together these used 2.7 vCPU-hours."]}}